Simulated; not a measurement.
{"formula": "Ca4MgB3N6", "space_group": "Im-3m", "property": "optical response and colour of a metal", "method": {"name": "r²SCAN", "program": "dft", "known_error": "In our tests on 21 metals, its reflectance near 633 nm missed the measured one by 4 percentage points in the median, but by 19 to 28 in copper, TiN and AuAl₂, and in an earlier test by 38 in VN."}, "notes": ["The spectrum is that of independent particles, without local fields or spin–orbit coupling. The free electrons' damping isn't calculated, but taken as 0.1 eV. The transitions between bands are smeared by 0.1 eV, and their lifetimes, which would smooth peaks and dips, are left out.", "A reflectance is a flat surface's at normal incidence, and the colour is that of its mirror reflection in daylight. They and ε are means over polarisations. The film is free-standing and has that mean ε, and the sunlight is AM1.5G. The sphere is far smaller than the wavelength, and a value for a range is a mean over photon energy. The dip is the lowest clear local minimum from 390 to 750 nm, and its place is only rough.", "The lowest plasmon is taken as the first energy at which ε₁ rises through zero with an ε₂ under 2, or under 5 if that zero is sharp. The strongest peak of energy loss can lie far higher."], "values": {"unscreened_plasma_energy_of_free_electrons_eV": 1.73, "lowest_plasmon_eV": 1.32, "interband_onset_eV": null, "width_of_clear_window_above_plasmon_eV": 0.0, "reflectance_percent": {"450 nm": 11, "550 nm": 8, "633 nm": 5, "650 nm": 4}, "permittivity_at_633_nm": {"ε1": 2.3, "ε2": 0.38}, "dip_in_reflectance": {"wavelength_nm": 740, "reflectance_percent": 3}, "interband_ε2": {"0.5 eV": 13, "0.75 eV": 8.3, "1 eV": 2.3, "1.25 eV": 1.4, "1.5 eV": 1.0, "2 eV": 0.31, "3 eV": 0.65, "5 eV": 6.4}, "colour_CIELAB": {"L*": 33, "a*": -6, "b*": -11, "C*": 12}, "sunlight_absorbed_by_an_opaque_piece_percent": 78, "daylight_through_a_10_nm_film_percent": 95, "absorption_of_a_small_sphere_in_water_um2_per_um3": {"400 to 700 nm": 2.6, "700 to 1350 nm": 19}, "mean_interband_ε2_from_800_to_2500_nm": 4.6}, "structure": {"cell": {"a": 7.111}, "sites": [["Ca", "8c", 0.25, 0.25, 0.25], ["Mg", "2a", 0, 0, 0], ["B", "6b", 0, 0.5, 0.5], ["N", "12e", 0.3109, 0, 0]], "relaxed_in": "r²SCAN", "starting_structure": "a guess, made by putting other elements into another crystal's structure, and relaxing or resizing it with learned potentials"}, "ground_state": {"method": "r²SCAN", "program": "dft", "energy_above_hull_meV_per_atom": 33, "magnetic_order": "none"}, "notes_on_the_results": {"notes": ["With the transitions between bands, the lowest plasmon lies at 1.32 eV, where the mean ε₁ rises through zero and ε₂, with the free electrons' part, is 1.6.", "Up to 8 eV, the mean ε₂ of the transitions between bands has local peaks of 0.68 at 3.0 eV, 0.85 at 3.6 eV and 6.4 at 5.0 eV. It is already over 1 at 0.3 eV, the lowest energy that is looked at, so no onset is given. But it falls under 1 higher up. Counting only energies below 5 eV, it stays there longest from 1.51 eV, and that stretch ends at 4.21 eV. It is over 1 at the plasmon, so no clear window, in which it would stay under 1, opens there.", "Between 0.5 and 5 eV, a small sphere of it in water absorbs with its most prominent peak at 1.07 eV, where its cross-section for each volume is 52 μm² per μm³ and ε is −2.9 + 2.0i. The sphere's plasmon needs ε₁ near −3.5 and a small ε₂.", "The remaining notes are on the crystal's structure and ground state.", "The ground state's Fermi level lies about 1.1 eV above a gap of about 2.9 eV, with 1 electron between them for every 14 atoms."]}, "run_times": {"this_property": ["r²SCAN single point with independent-particle optics (14 atoms, 7×7×7 k-mesh, 77 empty bands): 3.2 min on 4 vCPUs (AMD EPYC)."]}}